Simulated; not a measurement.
{"formula": "RbPdInF6", "space_group": "C2", "property": "band gap", "method": {"name": "HSE06, without phonons or spin–orbit coupling, but for the values that name the coupling", "program": "dft", "known_error": "We have no test on such crystals, and in our tests on nine compounds of Pd, Pt or Ir without moments, none an oxide, fluoride or chloride, HSE06 missed the measured gap by 0.3 eV on average, either way."}, "notes": ["If this gap lies between the filled and the empty d levels of Pd, excitations within that shell can absorb light far below it.", "HSE06's band edges were sought on its k-mesh, at points where the ground state's bands lie at or near their edges, and where its own levels pointed to a narrower gap. So a place that symmetry doesn't fix is usually taken from those bands, and is only rough.", "Coordinates of k are in the reciprocal axes of the conventional cell."], "structure": {"cell": {"a": 6.104, "b": 9.312, "c": 6.051, "beta": 95.24}, "sites": [["Rb", "2a", 0, 0, 0], ["Pd", "2b", 0, 0.6956, 0.5], ["In", "2b", 0, 0.3489, 0.5], ["F", "4c", 0.1368, 0.2319, 0.753], ["F", "4c", 0.1569, 0.5345, 0.6589], ["F", "4c", 0.193, 0.8453, 0.6536]], "relaxed_in": "r²SCAN", "starting_structure": "a calculated one from the Alexandria database"}, "values": {"band_gap_eV": 3.59, "gap_type": "indirect", "valence_top_at": "zone-boundary point k = (0, 0, 0.5)", "conduction_bottom_at": "zone-boundary point k = (0, 1, 0.5)", "least_direct_gap_eV": 3.63, "least_direct_gap_at": "near k = (0, 0.34, 0.5)", "band_gap_with_spin_orbit_eV": 3.56}, "ground_state": {"method": "r²SCAN", "program": "dft", "energy_above_hull_meV_per_atom": 105, "band_gap_eV": 1.62, "magnetic_order": "none"}, "notes_on_the_results": {"notes": ["The gap with spin–orbit coupling is HSE06's, less the 0.03 eV that the coupling takes from the gap in r²SCAN on this structure."]}, "run_times": {"this_property": ["HSE06 single point with band energies (9 atoms, 63 k-points, bands at 8 k-points): 19 s on 16 vCPUs (Intel Xeon).", "r²SCAN+SOC single point with band energies (9 atoms, 60 k-points, with a search for the band edges over many further k-points): 27 s on 16 vCPUs (Intel Xeon).", "Together these used 12 vCPU-minutes.", "Of these, the runs added for a study of the band edges with spin–orbit coupling (methods run: r²SCAN+SOC) used 7.2 vCPU-minutes.", "A calculation may also rest on runs that weren't added for it."]}}